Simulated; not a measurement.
{"title": "The residual resistivity of TaC (rock salt) with Cu on sites of Ta, 2.9 for each 100 of all its sites, which is 6% of its Ta sites", "composition, at.%": {"Ta": 47.1, "C": 50.0, "Cu": 2.9}, "the perfect crystal": "TaC (rock salt), Fm-3m (225)", "series": ["The residual resistivity of TaC (rock salt) with Cu on sites of Ta", "The residual resistivity of TaC (rock salt) with defects, about 3 for each 100 of all the crystal's sites", "The residual resistivity of carbides with Cu on sites of the other element, about 3 for each 100 of all the crystal's sites"], "method": "The Kubo–Greenwood formula, summed by our own script on the levels and velocities of plane-wave PAW DFT in VASP 6.6.1, in r²SCAN, PBEsol and LDA, all on structures that PBEsol relaxed at 520 eV on 2×2×2 k-points. Each method has one self-consistent run on each cell, on 8 other inequivalent k-points, at 400 eV, with a Gaussian smearing of 0.1 eV and the PBE PAW datasets C, Cu and Ta. The runs have no spin, and no moments were tried. A periodic cell conducts perfectly by itself, so each one's conductivity, as a mean over directions, was summed with an added scattering rate η of 0.1 to 0.5 eV (a Lorentzian's half width), and fitted to 1/(ρ + aη) + cη. The result is the cells' mean ρ, and the extrapolation is our own. The atoms are at rest, so it leaves out phonons, as well as grain boundaries, surfaces, spin–orbit coupling and localisation beyond the cell.", "structures found by": "Three supercells of different shapes each had 104 Ta and 104 C sites. In each, 6 random Ta atoms were replaced by Cu. Each cell was shaken and relaxed on the learned potential PET-MAD, and PBEsol then relaxed its atoms and its cell. The disorder is frozen in, and wasn't annealed. We didn't calculate whether the crystal would hold so much, or would hold it in this form, so a real film may instead have other defects, clusters or a second phase.", "our tests": "We compared about 680 of our results with about 3 defects for each 100 sites, in PBEsol, with the dilute limit by another method and program, which they needn't match exactly. In hosts with ample carriers, about 530 defects with no spin gave a median of 0.99 times that limit, with four fifths between 0.78 and 1.22 times, and all between 0.3 and 2.5. Another 70 weak scatterers, whose limit is under 5 µΩ·cm, gave 0.8 to 2.3 times, and 34 that were run with spin 0.2 to 1.9. In semimetals and other hosts with few carriers, 46 gave 0.1 to 3.3 times. That leaves out the cases that we call unresolved and ten whose guests lay in another place, and no larger amount was compared. The functionals share these errors, so their spread is no bound on them.", "lab check": "This method narrowly passed its lab check on crystals. r²SCAN (or PBEsol, for three with moments) was off by a factor of 1.32 on average, where our limit for passing is 1.35, against the measured residual resistivities of 21 crystals with 2 to 26% of vacancies or solutes. It gave 0.6 to 1.3 times the measured value, but 3.5 times for one nitride whose perfect crystal is unstable. It put in the right order all ten pairs that differ only in amount, and whose measured values differ by over 20%. None had interstitials or exchanged atoms, and none was of NiAl, TiN, Ru, Mo, Rh or Ir.", "results": {"r²SCAN": {"the residual resistivity, in µΩ·cm": 33.0, "the same from each cell alone, µΩ·cm": [27.9, 40.9, 30.3], "the same from η of 0.2 to 0.6 eV, µΩ·cm": 35.5, "the same for the perfect crystal, which should give zero, µΩ·cm": 0.1, "states at the Fermi level, per eV and atom": 0.27, "the perfect crystal's states there": 0.31}, "PBEsol": {"the residual resistivity, in µΩ·cm": 32.9, "the same from each cell alone, µΩ·cm": [28.5, 40.4, 29.9], "the same from η of 0.2 to 0.6 eV, µΩ·cm": 35.3, "the same for the perfect crystal, which should give zero, µΩ·cm": 0.1, "states at the Fermi level, per eV and atom": 0.29, "the perfect crystal's states there": 0.32}, "LDA": {"the residual resistivity, in µΩ·cm": 33.1, "the same from each cell alone, µΩ·cm": [28.7, 40.2, 30.3], "the same from η of 0.2 to 0.6 eV, µΩ·cm": 35.5, "the same for the perfect crystal, which should give zero, µΩ·cm": 0.1, "states at the Fermi level, per eV and atom": 0.29, "the perfect crystal's states there": 0.32}}, "the methods' range, as % of their mean": 1, "the resistivity over the number of defects for each 100 of all the sites, µΩ·cm": {"r²SCAN": 11, "PBEsol": 11, "LDA": 11}, "each element's rough share of the states at the Fermi level within the atoms' spheres, in r²SCAN, %": {"Ta": 78, "C": 18, "Cu": 4}, "the relaxed cells, in PBEsol": {"density, g/cm³": 14.1, "the perfect crystal's density, g/cm³": 14.6, "swelling over the perfect crystal with as many sites, % by volume (unsure by 0.5 points or more)": -0.2, "the largest principal strain of any cell against the perfect crystal, at equal volumes, % (unsure by up to 2 points)": 0.1, "rms move of the atoms from their sites, Å": 0.07, "shortest and typical distance from an atom of the first element to the nearest of the second, Å": {"Cu–Cu": [2.63, 4.43], "Cu–Ta": [2.77, 2.91], "Cu–C": [1.97, 2.1], "Ta–Ta": [3.03, 3.1], "Ta–C": [2.14, 2.19], "C–C": [3.02, 3.11]}}, "the first cell": {"vectors, Å": [[6.663, -8.883, 6.652], [-11.102, -6.66, 0.0], [4.446, -6.667, -11.097]], "atoms, Å": [["C", -2.22, -17.76, -4.44], ["C", -2.23, -8.88, -8.88], ["C", 6.67, -15.54, -2.27], ["C", 8.9, -13.33, -2.23], ["C", -0.01, -17.83, -2.23], ["C", 2.2, -11.1, -6.65], ["C", 4.44, -8.89, -6.66], ["C", -4.42, -13.33, -6.63], ["C", 0.0, -15.54, -4.5], ["C", 2.22, -13.32, -4.43], ["C", 4.44, -11.1, -4.44], ["C", -4.44, -15.54, -4.44], ["C", 2.25, -15.54, -2.22], ["C", 4.43, -13.32, -2.22], ["C", 6.67, -11.1, -2.23], ["C", -2.21, -15.54, -2.22], ["C", -4.44, -8.88, -6.66], ["C", 4.42, -15.54, 0.0], ["C", 6.66, -13.29, -0.01], ["C", -2.23, -17.77, 0.0], ["C", -2.21, -11.08, -6.66], ["C", 0.0, -8.91, -6.66], ["C", 2.25, -6.67, -6.66], ["C", -6.66, -11.11, -6.65], ["C", -2.22, -13.32, -4.45], ["C", 0.0, -11.1, -4.44], ["C", 2.22, -8.88, -4.46], ["C", 4.45, -6.66, -4.45], ["C", -4.44, -11.1, -4.44], ["C", 0.0, -13.29, -2.22], ["C", 2.22, -11.16, -2.22], ["C", 4.44, -8.88, -2.23], ["C", -4.44, -13.33, -2.23], ["C", -0.01, -15.54, 0.02], ["C", 2.22, -13.32, -0.01], ["C", 4.45, -11.1, -0.01], ["C", -4.44, -15.52, -0.01], ["C", -4.44, -6.66, -4.44], ["C", 4.45, -13.33, 2.21], ["C", 6.66, -11.11, 2.21], ["C", -2.22, -15.54, 2.21], ["C", -2.22, -8.88, -4.44], ["C", 0.0, -6.66, -4.42], ["C", 2.22, -4.44, -4.44], ["C", -6.67, -8.88, -4.44], ["C", -2.21, -11.1, -2.22], ["C", -0.03, -8.86, -2.22], ["C", 2.22, -6.63, -2.22], ["C", -6.66, -11.1, -2.23], ["C", -2.23, -13.31, 0.0], ["C", 0.0, -11.1, -0.01], ["C", 2.22, -8.88, 0.03], ["C", 4.45, -6.66, 0.01], ["C", -4.45, -11.11, 0.01], ["C", 0.0, -13.33, 2.22], ["C", 2.23, -11.1, 2.21], ["C", 4.44, -8.88, 2.21], ["C", -4.45, -13.32, 2.2], ["C", -6.67, -6.66, -2.19], ["C", 2.24, -13.33, 4.44], ["C", 4.45, -11.12, 4.43], ["C", -4.44, -15.57, 4.43], ["C", -4.46, -8.88, -2.22], ["C", -2.21, -6.67, -2.22], ["C", 0.01, -4.46, -2.22], ["C", -8.88, -8.86, -2.22], ["C", -2.22, -8.88, 0.0], ["C", 0.01, -6.66, 0.02], ["C", 2.23, -4.44, 0.01], ["C", -6.66, -8.89, 0.01], ["C", -2.23, -11.11, 2.22], ["C", 0.01, -8.89, 2.22], ["C", 2.22, -6.68, 2.22], ["C", -6.67, -11.1, 2.22], ["C", -2.17, -13.33, 4.44], ["C", 0.01, -11.1, 4.44], ["C", 2.22, -8.88, 4.44], ["C", 4.39, -6.77, 4.43], ["C", 0.08, -17.7, -6.67], ["C", -6.67, -4.44, 0.01], ["C", 6.67, -17.77, -4.44], ["C", 8.89, -15.55, -4.44], ["C", 0.0, -20.0, -4.41], ["C", -4.44, -6.66, 0.0], ["C", -2.21, -4.45, 0.0], ["C", 0.0, -2.23, 0.0], ["C", -8.88, -6.66, -0.01], ["C", -4.45, -8.88, 2.21], ["C", -2.21, -6.66, 2.22], ["C", 0.01, -4.44, 2.23], ["C", -4.43, -15.58, -8.87], ["C", 2.22, -15.55, -6.66], ["C", 4.44, -13.32, -6.66], ["C", 6.63, -11.1, -6.66], ["C", -2.22, -15.52, -6.66], ["C", 2.22, -17.77, -4.44], ["C", 4.44, -15.55, -4.43], ["C", 6.67, -13.32, -4.44], ["C", -2.2, -13.33, -8.87], ["C", 0.0, -11.1, -8.87], ["C", 2.23, -8.88, -8.89], ["C", 4.4, -6.68, -8.88], ["C", -4.44, -11.04, -8.88], ["C", 0.0, -13.33, -6.66], ["Cu", -1.89, -18.14, -6.66], ["Cu", -4.64, -13.09, -8.82], ["Cu", 0.17, -15.82, -2.49], ["Cu", 0.06, -6.66, -6.81], ["Cu", 2.12, -9.13, -2.23], ["Cu", -4.22, -13.11, 4.6], ["Ta", 6.64, -13.28, -6.65], ["Ta", 2.21, -20.02, -4.43], ["Ta", 4.45, -17.76, -4.44], ["Ta", 6.66, -15.55, -4.52], ["Ta", 8.9, -13.31, -4.5], ["Ta", 0.05, -13.32, -8.88], ["Ta", 2.23, -11.09, -8.88], ["Ta", 4.49, -8.86, -8.88], ["Ta", -0.05, -15.52, -6.7], ["Ta", 2.23, -13.33, -6.65], ["Ta", 4.39, -11.09, -6.66], ["Ta", -0.02, -17.77, -4.48], ["Ta", 2.21, -15.54, -4.44], ["Ta", 4.44, -13.33, -4.44], ["Ta", 6.7, -11.09, -4.47], ["Ta", 0.02, -20.04, -2.18], ["Ta", 2.2, -17.7, -2.22], ["Ta", 4.52, -15.54, -2.2], ["Ta", 6.67, -13.31, -2.21], ["Ta", -2.25, -11.13, -8.88], ["Ta", -0.01, -8.87, -8.86], ["Ta", 2.15, -6.66, -8.86], ["Ta", -4.4, -15.56, -6.67], ["Ta", -2.25, -13.28, -6.69], ["Ta", 0.01, -11.16, -6.65], ["Ta", 2.18, -8.85, -6.71], ["Ta", 4.53, -6.69, -6.68], ["Ta", -2.2, -15.56, -4.45], ["Ta", -0.01, -13.34, -4.42], ["Ta", 2.21, -11.08, -4.42], ["Ta", 4.41, -8.88, -4.43], ["Ta", -2.19, -17.74, -2.18], ["Ta", 2.18, -13.4, -2.22], ["Ta", 4.43, -11.09, -2.23], ["Ta", -0.01, -17.74, -0.01], ["Ta", 2.14, -15.54, -0.02], ["Ta", 4.47, -13.36, -0.01], ["Ta", 6.66, -11.04, 0.0], ["Ta", -4.43, -11.11, -6.67], ["Ta", -2.19, -8.85, -6.66], ["Ta", 2.19, -4.49, -6.65], ["Ta", -4.42, -13.33, -4.38], ["Ta", -2.22, -11.09, -4.44], ["Ta", 0.02, -8.84, -4.44], ["Ta", 2.2, -6.69, -4.43], ["Ta", -4.43, -15.55, -2.24], ["Ta", -2.18, -13.36, -2.23], ["Ta", 0.01, -11.03, -2.23], ["Ta", 4.39, -6.69, -2.23], ["Ta", -2.18, -15.53, -0.02], ["Ta", -0.01, -13.35, -0.03], ["Ta", 2.23, -11.09, -0.02], ["Ta", 4.41, -8.87, -0.03], ["Ta", -2.23, -17.75, 2.2], ["Ta", 0.0, -15.53, 2.26], ["Ta", 2.22, -13.32, 2.2], ["Ta", 4.45, -11.11, 2.21], ["Ta", -6.66, -11.1, -4.45], ["Ta", -4.45, -8.88, -4.46], ["Ta", -2.2, -6.66, -4.46], ["Ta", 0.01, -4.48, -4.46], ["Ta", -4.44, -11.11, -2.22], ["Ta", -2.27, -8.87, -2.22], ["Ta", 0.04, -6.68, -2.18], ["Ta", 2.22, -4.39, -2.21], ["Ta", -4.45, -13.33, -0.06], ["Ta", -2.23, -11.09, 0.0], ["Ta", 0.03, -8.88, -0.02], ["Ta", 2.24, -6.69, -0.02], ["Ta", -4.45, -15.51, 2.23], ["Ta", -2.25, -13.32, 2.24], ["Ta", 0.01, -11.12, 2.22], ["Ta", 2.22, -8.88, 2.29], ["Ta", 4.46, -6.65, 2.28], ["Ta", -2.26, -15.54, 4.4], ["Ta", 0.05, -13.33, 4.45], ["Ta", 2.23, -11.12, 4.43], ["Ta", 4.49, -8.9, 4.43], ["Ta", -6.67, -8.87, -2.22], ["Ta", -4.44, -6.66, -2.21], ["Ta", -2.21, -4.45, -2.22], ["Ta", 0.01, -2.27, -2.22], ["Ta", -6.66, -11.11, -0.03], ["Ta", -4.45, -8.89, 0.02], ["Ta", -2.22, -6.67, 0.0], ["Ta", 0.02, -4.44, 0.02], ["Ta", -4.48, -11.12, 2.25], ["Ta", -2.21, -8.89, 2.22], ["Ta", -0.01, -6.67, 2.22], ["Ta", 2.25, -4.49, 2.25], ["Ta", -2.2, -11.13, 4.44], ["Ta", -0.01, -8.88, 4.45], ["Ta", -8.88, -8.85, 0.03], ["Ta", -6.69, -6.67, 0.03], ["Ta", -4.44, -4.43, 0.01], ["Ta", -2.22, -2.22, 0.01], ["Ta", -4.42, -15.53, 6.64], ["Ta", -6.7, -8.87, 2.25]]}, "run_times": ["relaxations with the learned potential PET-MAD, and not DFT, 4 runs (208 atoms): 36 to 47 s each on 4 vCPUs (AMD EPYC, Intel Xeon).", "PBEsol relaxation, in VASP, 9 runs (208 atoms): 468 to 4,828 s each on 32 vCPUs (AMD EPYC, Intel Xeon).", "r²SCAN single point with optical matrix elements, in VASP, 6 runs (208 atoms): 1,004 to 4,156 s each on 32 vCPUs (AMD EPYC, Intel Xeon).", "PBEsol single point with optical matrix elements, in VASP, 6 runs (208 atoms): 798 to 1,927 s each on 32 vCPUs (AMD EPYC).", "LDA single point with optical matrix elements, in VASP, 6 runs (208 atoms): 655 to 2,106 s each on 32 vCPUs (AMD EPYC, Intel Xeon)."]}